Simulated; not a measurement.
{"reaction": "BMe2(NH2) → BMe(NH2) + Me", "what": "Loss of Me from aminodimethylborane as a radical, in the gas", "ligands": {"Me": "methyl", "NH2": "amido"}, "about": "Each species is calculated as one uncharged molecule in vacuum, in its lowest form found, whatever its form in a real solid, liquid or vapour. Molecules are chosen to fill series, and some have never been made.", "series": ["Loss of Me from MMe2(NH2) as a radical, in the gas", "Loss of X from B(NH2)X2 as a radical, in the gas", "Loss of Me from BMe2Z as a radical, in the gas", "Loss of Me from BMeₙ(NH2)₃₋ₙ as a radical, in the gas"], "method": {"program": "The DFT code, in Gaussian basis sets, with all electrons and scalar relativity (X2C).", "structures": "Shapes, conformers and spins were searched with the learned potential OrbMol-v2. The lowest few of each spin were then relaxed in PBE0-D3(BJ), which also gave the harmonic vibrations. That used x2c-TZVPPall on C and H, and the energies' basis on other atoms.", "energies": "Single points on those structures, each with a search for lower electronic states, in x2c-TZVPPall (quadruple zeta from K on) with added diffuse functions, and with no counterpoise correction. Open shells are unrestricted, and so is a singlet where that lowers it. Each species has the spin that is lowest in ωB97M-V, which is the main method. ωB97M(2) is a double hybrid.", "CCSD(T)": "On restricted Hartree–Fock orbitals, in x2c-TZVPPall, plus MP2's change on going to x2c-QZVPPall with added diffuse functions. Hf to Hg instead have cc-pwCVTZ-PP and cc-pwCVQZ-PP, with core potentials. The valence is correlated, with any shells just under it, and the rest is frozen. It isn't extrapolated to a complete basis.", "thermal_terms": "An ideal gas at 1 bar, of rigid rotors with PBE0-D3(BJ)'s unscaled harmonic vibrations. The entropy of modes under about 100 cm⁻¹ is damped by Grimme's formula. Only one conformer counts, so entropies and free energies of floppy molecules are rough. All the methods share these terms, and the spin–orbit shift.", "charges_and_bond_orders": "Intrinsic charges and spin populations come from the DFT code's own form of intrinsic atomic orbitals, and bond orders are Wiberg–Mayer indices in similar orbitals.", "spin_orbit_coupling": "Only degenerate radicals' first-order lowering is counted, from their PBE0 orbitals, or for a free atom from the DFT code's built-in PBE atom."}, "check_against_measurements": "This reaction counts as unchecked, as the check had too few cases like it. On 36 measured main-group bond enthalpies (nearly all to H, halogens or alkyls, and none of them to Ga or In), ωB97M-V is off by a mean of 10 kJ/mol (3.1%), and passes the marks that were set beforehand.", "check_of_the_search": "Of 139 random reactions that were searched again, with 2.5 times the effort and other random starts, 0 of 263 species and 2 of 32 saddles came out over 4 kJ/mol lower. The largest fall in a barrier was 41 kJ/mol (13%). The reaction enthalpies moved by a mean of 0.1 kJ/mol (0.04%). That leaves out 1 whose repeat hadn't ended.", "products_less_reactants": {"enthalpy_at_298_K_kJ_per_mol": {"ωB97M-V": 441.6, "PBE0-D3(BJ)": 422.2, "r²SCAN-D4": 400.4, "ωB97M(2)": 439.6, "CCSD(T)": 431.0}, "agreement": "The 5 values agree on its sign. They span 41 kJ/mol, or 9% of ωB97M-V's.", "its_parts_kJ_per_mol": {"ωB97M-V electronic energy": 460.7, "spin–orbit shift": 0.0, "PBE0-D3(BJ) zero-point energy": -25.3, "heating to 298 K": 6.2}, "PBE0-D3(BJ)_entropy_at_298_K_J_per_mol_K": 166, "ωB97M-V_Gibbs_energy_at_1_bar_kJ_per_mol": {"298 K": 392, "500 K": 357, "700 K": 323}, "D3(BJ)_dispersion's_part_of_PBE0's_value_kJ_per_mol": 5.5}, "the_broken_bond_in_PBE0-D3(BJ)": {"ligand": "Me", "distances_Å": {"B–C": 1.577}, "bond_order": 1.0, "relaxed_force_constant_N_per_m": 364, "ligand's_intrinsic_charge_e": -0.16, "ligand's_Bader_charge_e": -0.67, "electronic_energy_to_part_the_unrelaxed_fragments_kJ_per_mol": 486, "their_relaxation_afterwards_kJ_per_mol": {"the rest": -5, "the ligand": -40}}, "ceilings_on_the_rate": {"method": "A rough ceiling, as no path was searched: the equilibrium constant, times the rate at which the two products would rejoin if every collision of hard spheres 5 Å across did so, and at most kT/h. A barrier to rejoining, a change of spin or the need to line up makes the real rate lower, perhaps by powers of ten. It's the forward rate alone, in the high-pressure limit, so a small molecule at a reactor's pressure can be far slower, and a surface far faster. The rates aren't checked against measurements, and an error of 10 kJ/mol changes one 8-fold at 300 °C. The methods share their entropies, whose error can be tenfold too, and isn't in the spread.", "200 °C": {"log10_of_the_rate_per_s": {"ωB97M-V": -29.9, "PBE0-D3(BJ)": -27.8, "r²SCAN-D4": -25.4, "ωB97M(2)": -29.7, "CCSD(T)": -28.7}, "spread_across_methods_in_powers_of_ten": 4.6, "in_ωB97M-V": {"set_by": "the products' parting", "ΔH_kJ_per_mol": 443, "log10_of_the_prefactor_of_exp(−ΔH/RT)_per_s": 18.9}}, "300 °C": {"log10_of_the_rate_per_s": {"ωB97M-V": -21.4, "PBE0-D3(BJ)": -19.6, "r²SCAN-D4": -17.6, "ωB97M(2)": -21.2, "CCSD(T)": -20.4}, "spread_across_methods_in_powers_of_ten": 3.8, "in_ωB97M-V": {"set_by": "the products' parting", "ΔH_kJ_per_mol": 443, "log10_of_the_prefactor_of_exp(−ΔH/RT)_per_s": 18.9}}, "400 °C": {"log10_of_the_rate_per_s": {"ωB97M-V": -15.4, "PBE0-D3(BJ)": -13.9, "r²SCAN-D4": -12.2, "ωB97M(2)": -15.3, "CCSD(T)": -14.6}, "spread_across_methods_in_powers_of_ten": 3.2, "in_ωB97M-V": {"set_by": "the products' parting", "ΔH_kJ_per_mol": 442, "log10_of_the_prefactor_of_exp(−ΔH/RT)_per_s": 18.9}}}, "species": [{"species": "BMe2(NH2)", "name": "aminodimethylborane", "formula": "C2H8BN", "spin": "singlet", "starts_relaxed": {"by the learned potential": 24, "by DFT, until clearly higher": 1}, "in_PBE0-D3(BJ)": {"bonds_to_the_centre": [{"ligand": "Me", "count": 2, "distances_Å": {"B–C": 1.577}, "bond_order": 1.0, "relaxed_force_constant_N_per_m": 364, "ligand's_intrinsic_charge_e": -0.16}, {"ligand": "NH2", "count": 1, "distances_Å": {"B–N": 1.399}, "bond_order": 1.38, "relaxed_force_constant_N_per_m": 637, "ligand's_intrinsic_charge_e": -0.05}], "angles_degrees": {"C–B–C": [121], "C–B–N": [120]}, "centre's_charge_e": {"intrinsic": 0.37, "Bader": 2.08}, "dipole_moment_D": 1.19, "highest_filled_level_eV": -8.09, "orbital_gap_eV": 7.84, "zero_point_energy_kJ_per_mol": 275.5, "entropy_at_298_K_J_per_mol_K": 307, "strongest_harmonic_infrared_bands_[cm⁻¹,km/mol]": [[553, 159], [1350, 119], [1372, 152], [1639, 137], [3112, 68]], "atoms_Å": "B 0.000 0.000 0.000; C 0.583 -1.411 -0.394; H 1.460 -1.649 0.217; H -0.146 -2.200 -0.185; H 0.875 -1.498 -1.443; C -0.467 0.298 1.476; H -0.856 1.308 1.628; H 0.360 0.151 2.178; H -1.245 -0.408 1.784; N -0.104 1.000 -0.973; H -0.469 1.917 -0.781; H 0.179 0.869 -1.928"}}, {"species": "BMe(NH2)", "name": "amido(methyl)boron", "formula": "CH5BN", "spin": "doublet", "⟨S²⟩_in_ωB97M-V": 0.752, "starts_relaxed": {"by the learned potential": 24, "by DFT, until clearly higher": 3}, "in_PBE0-D3(BJ)": {"bonds_to_the_centre": [{"ligand": "Me", "count": 1, "distances_Å": {"B–C": 1.556}, "bond_order": 1.06, "relaxed_force_constant_N_per_m": 376, "ligand's_intrinsic_charge_e": -0.15}, {"ligand": "NH2", "count": 1, "distances_Å": {"B–N": 1.38}, "bond_order": 1.46, "relaxed_force_constant_N_per_m": 678, "ligand's_intrinsic_charge_e": -0.05}], "angles_degrees": {"C–B–N": [127]}, "centre's_charge_e": {"intrinsic": 0.2, "Bader": 1.46}, "centre's_intrinsic_spin_population": 0.93, "dipole_moment_D": 1.77, "highest_filled_level_eV": -5.04, "orbital_gap_eV": 4.24, "zero_point_energy_kJ_per_mol": 172.1, "entropy_at_298_K_J_per_mol_K": 279, "strongest_harmonic_infrared_bands_[cm⁻¹,km/mol]": [[566, 156], [1398, 113], [1619, 96], [3004, 31], [3690, 53]], "atoms_Å": "B 0.000 0.000 0.000; C 1.009 0.788 0.885; H 0.651 1.805 1.064; H 1.103 0.323 1.870; H 2.011 0.853 0.443; N 0.243 -0.589 -1.224; H -0.454 -1.086 -1.749; H 1.145 -0.562 -1.681"}}, {"species": "Me", "name": "methyl radical", "formula": "CH3", "smiles": "[CH3]", "spin": "doublet", "⟨S²⟩_in_ωB97M-V": 0.753}], "run_times": ["search over shapes, conformers and spins, with the learned potential OrbMol-v2, 3 runs (4 to 12 atoms): 14 to 26 s each on 4 vCPUs (AMD EPYC).", "PBE0-D3(BJ) relaxations and vibrations, in the DFT code, 3 runs (4 to 12 atoms): 14 to 79 s each on 4 vCPUs (AMD EPYC, Intel Xeon).", "single points in four functionals, with PBE0's charges and bond orders, in the DFT code, 3 runs (4 to 12 atoms): 15 to 62 s each on 4 vCPUs (AMD EPYC).", "CCSD(T) in a triple-zeta basis, and MP2 in a quadruple-zeta one, in the DFT code, 2 runs (8 to 12 atoms): 16 to 28 s each on 8 vCPUs (AMD EPYC).", "CCSD(T) in a triple-zeta basis, and MP2 in a quadruple-zeta one, in the DFT code (4 atoms): 4 s on 4 vCPUs (AMD EPYC).", "PBE0-D3(BJ) single points of the two unrelaxed fragments, in the DFT code (8 atoms): 7 s on 4 vCPUs (AMD EPYC)."]}